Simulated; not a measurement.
{"formula": "KGdGeS4", "space_group": "P2_1", "property": "phonon spectrum", "method": {"name": "harmonic phonons by finite displacements in r²SCAN+rVV10", "program": "The DFT code for the forces and phonopy 4.13 for the interpolation, with our own scripts for the force constants and sums", "known_error": "In our tests of r²SCAN on magnetic insulators, mostly with a U, the highest optical frequency at Γ, without any longitudinal shift, was typically 1% from the measured one and at worst 35% (17 crystals), and the entropy, which lacks the spins' part, up to 22% too low (4)."}, "notes": ["The force constants are from frozen waves at 8 distinct wavevectors, on a superlattice that is at least 12 Å across.", "The LO–TO splitting is from Born charges and ε∞ found by perturbation theory with PBEsol, on the crystal as relaxed in PBEsol, so the longitudinal modes and the highest frequency are less sure than the rest.", "The optical frequencies at Γ are without the shift of the longitudinal modes.", "The sums over the modes are given whether or not the crystal survives to each temperature, and leave out anharmonicity, thermal expansion and the spins' part.", "An instability between the calculated wavevectors could be missed, as could a weak one to a uniform strain.", "The Debye temperature is that of a Debye spectrum with the same mean frequency, and can lie far from the usual one, which rests on the sound waves.", "The dispersion's lines are in the reciprocal axes of the conventional cell, and run from Γ up to the wave that doubles the primitive cell. A point with * is interpolated, which is least sure for the lowest branches, and can make a real mode imaginary. At ζ = 0 the longitudinal modes have their shift for that direction.", "Wavevectors q are in the reciprocal axes of the conventional cell.", "The remaining notes are on the crystal's structure and ground state.", "The gap in r²SCAN+rVV10 is typically 20 to 30% too narrow, by our tests.", "r²SCAN+rVV10 can choose the wrong magnetic order, or give one to a crystal that really has none."], "caution": "The crystal's structure or ground state is in some doubt; see the notes after the results.", "structure": {"cell": {"a": 6.497, "b": 6.655, "c": 8.528, "beta": 107.82}, "sites": [["K", "2a", 0.2378, 0, 0.437], ["Gd", "2a", 0.2701, 0.0151, 0.9472], ["Ge", "2a", 0.2788, 0.4811, 0.1794], ["S", "2a", 0.0785, 0.4787, 0.3428], ["S", "2a", 0.0707, 0.4206, 0.9252], ["S", "2a", 0.4726, 0.7418, 0.7749], ["S", "2a", 0.4847, 0.7519, 0.2085]], "relaxed_in": "r²SCAN+rVV10", "starting_structure": "a calculated one from the Materials Project"}, "values": {"has_imaginary_modes": false, "highest_frequency_cm-1": 445, "optical_frequencies_at_gamma_cm-1": [72, 74, 76, 79, 80, 82, 85, 94, 105, 106, 120, 121, 126, 132, 137, 140, 142, 150, 155, 171, 186, 193, 197, 208, 216, 231, 234, 245, 247, 263, 276, 379, 381, 383, 386, 405, 410, 423, 424], "highest_longitudinal_frequency_at_gamma_cm-1": 443, "frequencies_at_zone_boundary_cm-1": {"q = (0, 0, 1/2)": [23, 29, 47, 63, 66, 80, 81, 82, 88, 89, 100, 100, 107, 120, 121, 125, 132, 138, 141, 147, 151, 153, 172, 184, 194, 198, 208, 214, 231, 235, 248, 256, 263, 279, 379, 382, 383, 386, 405, 417, 427, 429], "q = (1/2, 0, 1/2)": [40, 45, 50, 50, 74, 77, 83, 85, 90, 95, 98, 104, 111, 114, 116, 125, 127, 136, 137, 142, 147, 170, 181, 188, 190, 194, 207, 214, 232, 235, 242, 256, 274, 279, 379, 379, 383, 384, 404, 408, 425, 445], "q = (0, 1/2, 0)": [46, 46, 51, 51, 73, 73, 79, 79, 84, 84, 103, 103, 115, 115, 131, 131, 136, 136, 141, 141, 164, 164, 185, 185, 206, 206, 211, 211, 232, 232, 248, 248, 262, 262, 377, 377, 395, 395, 414, 414, 421, 421], "q = (1/2, 0, 0)": [47, 54, 58, 61, 70, 77, 78, 81, 88, 91, 98, 103, 108, 111, 121, 126, 128, 132, 139, 143, 147, 168, 177, 189, 190, 194, 207, 216, 226, 238, 239, 262, 275, 282, 379, 380, 383, 384, 405, 408, 433, 436], "q = (0, 1/2, 1/2)": [49, 49, 54, 54, 75, 75, 82, 82, 84, 84, 106, 106, 113, 113, 129, 129, 132, 132, 142, 142, 164, 164, 183, 183, 208, 208, 212, 212, 230, 230, 247, 247, 260, 260, 377, 377, 395, 395, 412, 412, 423, 423], "q = (1/2, 1/2, 1/2)": [56, 56, 64, 64, 69, 69, 78, 78, 94, 94, 105, 105, 113, 113, 120, 120, 134, 134, 142, 142, 176, 176, 186, 186, 202, 202, 210, 210, 226, 226, 247, 247, 264, 264, 376, 376, 394, 394, 408, 408, 428, 428], "q = (1/2, 1/2, 0)": [57, 57, 61, 61, 72, 72, 80, 80, 95, 95, 102, 102, 110, 110, 128, 128, 134, 134, 139, 139, 177, 177, 185, 185, 201, 201, 208, 208, 227, 227, 248, 248, 264, 264, 376, 376, 395, 395, 409, 409, 427, 427]}, "dispersion_cm-1": {"(ζ, 0, 0)": {"ζ = 0": [0, 0, 0, 72, 74, 76, 80, 81, 82, 85, 94, 105, 106, 120, 121, 126, 132, 138, 142, 150, 151, 163, 171, 187, 193, 197, 209, 216, 231, 241, 247, 263, 267, 284, 379, 382, 383, 386, 405, 411, 424, 436], "ζ = 1/4*": [28, 31, 53, 70, 72, 73, 77, 80, 85, 89, 96, 104, 105, 116, 123, 123, 131, 135, 142, 146, 151, 162, 176, 185, 195, 196, 208, 216, 229, 238, 242, 263, 271, 283, 379, 381, 383, 385, 405, 410, 428, 437], "ζ = 1/2": [47, 54, 58, 61, 70, 77, 78, 81, 88, 91, 98, 103, 108, 111, 121, 126, 128, 132, 139, 143, 147, 168, 177, 189, 190, 194, 207, 216, 226, 238, 239, 262, 275, 282, 379, 380, 383, 384, 405, 408, 433, 436]}, "(0, ζ, 0)": {"ζ = 0": [0, 0, 0, 73, 75, 76, 79, 80, 82, 85, 104, 106, 110, 121, 121, 125, 133, 137, 140, 142, 150, 155, 172, 186, 194, 208, 212, 216, 234, 242, 245, 250, 263, 276, 381, 381, 386, 396, 410, 410, 423, 424], "ζ = 1/4*": [21, 27, 48, 69, 73, 75, 75, 80, 82, 86, 101, 106, 112, 119, 126, 128, 135, 138, 140, 142, 157, 160, 175, 186, 198, 206, 211, 216, 232, 239, 245, 250, 260, 270, 378, 379, 390, 397, 411, 411, 422, 423], "ζ = 1/2": [46, 46, 51, 51, 73, 73, 79, 79, 84, 84, 103, 103, 115, 115, 131, 131, 136, 136, 141, 141, 164, 164, 185, 185, 206, 206, 211, 211, 232, 232, 248, 248, 262, 262, 377, 377, 395, 395, 414, 414, 421, 421]}, "(0, 0, ζ)": {"ζ = 0": [0, 0, 0, 72, 74, 76, 79, 80, 82, 85, 94, 105, 106, 120, 121, 126, 132, 140, 142, 150, 155, 160, 171, 187, 193, 197, 208, 216, 231, 235, 247, 254, 263, 278, 379, 382, 383, 386, 405, 416, 424, 430], "ζ = 1/4*": [16, 19, 32, 67, 71, 78, 79, 80, 85, 89, 96, 104, 106, 120, 123, 127, 130, 140, 141, 149, 154, 156, 172, 185, 193, 197, 208, 215, 231, 235, 248, 255, 263, 279, 379, 382, 383, 386, 405, 417, 425, 429], "ζ = 1/2": [23, 29, 47, 63, 66, 80, 81, 82, 88, 89, 100, 100, 107, 120, 121, 125, 132, 138, 141, 147, 151, 153, 172, 184, 194, 198, 208, 214, 231, 235, 248, 256, 263, 279, 379, 382, 383, 386, 405, 417, 427, 429]}}, "density_of_states": {"bin_width_cm-1": 25, "percent_of_modes": [0, 4, 9, 11, 11, 12, 5, 7, 7, 8, 6, 1, 0, 0, 0, 10, 7, 3]}, "mean_frequency_cm-1": 194, "mean_frequency_by_element_cm-1": {"K": 99, "Gd": 101, "Ge": 217, "S": 235}, "debye_temperature_of_the_mean_frequency_K": 372, "widest_gap_cm-1": 90, "branch_groups": [{"branches": 28, "range_cm-1": [0, 217], "kinetic_energy_percent": {"S": 45, "K": 21, "Gd": 21, "Ge": 13}}, {"branches": 6, "range_cm-1": [225, 285], "kinetic_energy_percent": {"S": 90}}, {"branches": 4, "range_cm-1": [375, 397], "kinetic_energy_percent": {"S": 84, "Ge": 16}}, {"branches": 4, "range_cm-1": [404, 445], "kinetic_energy_percent": {"S": 67, "Ge": 33}}], "zero_point_energy_meV_per_atom": 36.0, "vibrational_free_energy_meV_per_atom": {"50 K": 35, "100 K": 31, "200 K": 12, "298 K": -17, "600 K": -148, "1000 K": -381}, "vibrational_entropy_J_per_K_mol_atoms": {"50 K": 4.1, "100 K": 11.7, "200 K": 24.1, "298 K": 32.8, "600 K": 49.3, "1000 K": 61.9}, "isochoric_heat_capacity_J_per_K_mol_atoms": {"50 K": 7.4, "100 K": 14.6, "200 K": 20.7, "298 K": 22.7, "600 K": 24.3, "1000 K": 24.7}, "isochoric_specific_heat_at_298_K_J_per_g_K": 0.401, "mean_on_site_force_constant_N_per_m": {"K": 25, "Gd": 122, "Ge": 285, "S": 127}, "rms_displacement_along_one_axis_at_298_K_Å": {"K": 0.164, "Gd": 0.104, "Ge": 0.102, "S": 0.117}, "rms_displacement_along_one_axis_at_0_K_Å": {"K": 0.07, "Gd": 0.037, "Ge": 0.042, "S": 0.056}, "rms_displacement_by_axis_at_298_K_Å": {"K": {"a": 0.175, "b": 0.182, "c": 0.126}, "Gd": {"a": 0.094, "b": 0.105, "c": 0.109}, "Ge": {"a": 0.093, "b": 0.101, "c": 0.108}, "S": {"a": 0.109, "b": 0.123, "c": 0.116}}}, "ground_state": {"method": "r²SCAN+rVV10", "program": "dft", "energy_above_hull_meV_per_atom": 0, "magnetic_order": "antiferromagnetic", "kind_of_order_is_decided_in_this_method": false}, "notes_on_the_results": {"notes": ["The zone's boundary is listed only where a wave doubles the cell. The softest mode there has 46% of its kinetic energy on Gd, 33% on S and 19% on Ge, and moves the atoms mostly along b.", "The forces are those of its calculated antiferromagnetic order at 0 K.", "The remaining notes are on the crystal's structure and ground state.", "The magnetic order is undecided, since the lowest states are too close to rank with confidence.", "The gap depends on the order: in r²SCAN+rVV10 and on the same k-points, another state, with a net moment of 7.0 μB per formula unit, has a gap that is 0.08 eV narrower."]}, "run_times": {"this_property": ["r²SCAN+rVV10 single point, 190 runs (spin-polarised): from 14 s (14 atoms, 48 k-points) to 75 s (28 atoms, 24 k-points) on 16 vCPUs, summing to 1.7 h.", "PBEsol single point (14 atoms, 24 k-points, spin-polarised): 18 s on 4 vCPUs (AMD EPYC).", "PBEsol single point (14 atoms, 120 k-points, spin-polarised): 19 s on 16 vCPUs (AMD EPYC).", "PBEsol relaxation (14 atoms, 24 k-points, spin-polarised, 7 steps): 14 s on 16 vCPUs (AMD EPYC).", "PBEsol single point with band energies, 2 runs (14 atoms, 120 k-points, spin-polarised): 26 s (bands at 37 k-points) and 40 s (bands at 114 k-points) on 16 vCPUs (AMD EPYC).", "PBEsol DFPT permittivity and Born charges with their ground state (14 atoms, 48 k-points, further k-points of its own for the field's response, spin-polarised): 1.8 min on 16 vCPUs (AMD EPYC).", "phonopy, phonon spectrum and thermal properties from given force constants (14 atoms): 7 s on 4 vCPUs (Intel Xeon).", "phonopy, phonon density of states from given force constants (14 atoms): 3 s on 4 vCPUs (Intel Xeon).", "phonopy, phonon dispersion from given force constants (14 atoms): 2 s on 4 vCPUs (Intel Xeon).", "Together these used 28 vCPU-hours."]}}